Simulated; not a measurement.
{"formula": "ScPd4Au5", "space_group": "P-1", "property": "electric field gradients and quadrupole couplings", "method": {"name": "r²SCAN", "program": "our DFT code", "known_error": "These runs use's own PAW data, which differ from the ground state's."}, "notes": ["The gradients are for atoms at rest. Vzz is the tensor's principal value of largest size. A coupling is the size of eQVzz/h, for the isotope's tabulated quadrupole moment Q (Stone, IAEA, INDC(NDS)-0833, 2021). A site's number counts its element's sites in the structure's order.", "Spin–orbit coupling is left out, which can move the gradients at and beside Au. In our tests it moved some heavy elements' by next to nothing, and Bi's in Bi₂Se₃ by over half."], "caution": "Some of these results are doubtful; see the notes after them.", "structure": {"cell": {"a": 4.88, "b": 5.715, "c": 6.449, "alpha": 76.22, "beta": 74.9, "gamma": 75.72}, "sites": [["Sc", "1a", 0, 0, 0], ["Pd", "2i", 0.1965, 0.2948, 0.6073], ["Pd", "2i", 0.3966, 0.1012, 0.2004], ["Au", "1c", 0, 0.5, 0], ["Au", "2i", 0.2033, 0.8012, 0.5967], ["Au", "2i", 0.399, 0.6056, 0.1993]], "relaxed_in": "r²SCAN", "starting_structure": "a calculated one from the Alexandria database"}, "values": {"sites": {"Sc": {"Vzz_1e21_V_per_m2": 0.97, "asymmetry": 0.52, "isotope": "45Sc", "quadrupole_coupling_size_MHz": 5.17, "highest_NQR_line_MHz": 1.08}, "Pd1": {"Vzz_1e21_V_per_m2": 5.36, "asymmetry": 0.25, "isotope": "105Pd", "quadrupole_coupling_size_MHz": 85.6, "highest_NQR_line_MHz": 25.4}, "Pd2": {"Vzz_1e21_V_per_m2": 5.22, "asymmetry": 0.25, "isotope": "105Pd", "quadrupole_coupling_size_MHz": 83.3, "highest_NQR_line_MHz": 24.7}, "Au1": {"Vzz_1e21_V_per_m2": 20.0, "asymmetry": 0.32, "Vzz_axis": "towards a neighbouring Sc", "isotope": "197Au", "quadrupole_coupling_size_MHz": 264, "highest_NQR_line_MHz": 134}, "Au2": {"Vzz_1e21_V_per_m2": 5.75, "asymmetry": 0.61, "Vzz_axis": "along its bonds to Au and Sc", "isotope": "197Au", "quadrupole_coupling_size_MHz": 76.1, "highest_NQR_line_MHz": 40.4}, "Au3": {"Vzz_1e21_V_per_m2": 7.61, "asymmetry": 0.44, "Vzz_axis": "at 50° to its shortest bond (to Pd)", "isotope": "197Au", "quadrupole_coupling_size_MHz": 101, "highest_NQR_line_MHz": 52.0}}}, "ground_state": {"method": "r²SCAN", "program": "our DFT code", "energy_above_hull_meV_per_atom": 15, "magnetic_order": "none"}, "notes_on_the_results": {"notes": ["By Löwdin's projections in our DFT code, Au1's d orbitals hold 9.69 electrons, and dxy + dx²−y² − (dxz + dyz)/2 − dz² is +0.05, with z along the axis of Vzz; Au2's d orbitals hold 9.73 electrons, and dxy + dx²−y² − (dxz + dyz)/2 − dz² is +0.03, with z along the axis of Vzz; Au3's d orbitals hold 9.72 electrons, and dxy + dx²−y² − (dxz + dyz)/2 − dz² is +0.03, with z along the axis of Vzz. These counts move charge from anions to cations, so they compare only between sites with like neighbours, and to about 0.03 electron. A positive imbalance makes Vzz more positive, but uneven p orbitals, which aren't counted, often outweigh it.", "The gradient at Pd1 and Pd2 is what is left of large parts that cancel. In our repeats of gradients over 0.3 × 10²¹ V/m² that passed our other checks, our DFT code's and VASP's sizes differed by over a quarter at 3 of 36 sites of Pd.", "The gradient at Au1, Au2 and Au3 is less sure than the known error says. Those of linear gold(I) were 11 to 38% too small, and those of square-planar gold(III) up to 1.9 mm/s off, most of all where the measured one is near zero.", "At Sc, Pd1 and Pd2, a coarser mesh of k-points may change the gradient by up to a quarter, or by 0.04 × 10²¹ V/m² where it is small."]}, "run_times": {"this_property": ["Our DFT code, r²SCAN single point with electric field gradients (10 atoms, 2,431 k-points): 3.9 min on 16 vCPUs (Intel Xeon).", "Our DFT code, r²SCAN single point with electric field gradients on a coarser k-mesh as a check (10 atoms, 1,170 k-points): 96 s on 16 vCPUs (Intel Xeon).", "Our DFT code, r²SCAN single point (10 atoms, 560 k-points): 32 s on 16 vCPUs (AMD EPYC).", "Together these used 96 vCPU-minutes."]}}